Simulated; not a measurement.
{"material": "amorphous Zr₆₂Nb₃₈ oxide", "family": "optical oxide films and glasses", "design": {"base": "Zr", "second": "Nb", "second_percent": 38, "third": null, "third_percent": 0, "fourth": null, "fourth_percent": 0}, "nominal_atomic_percent": {"Nb": 11.91, "O": 68.65, "Zr": 19.44}, "method": "One cell of this glass, which learned potentials quenched from the melt and DFT then relaxed. One cell's values scatter about the glass's. Springs kept the hot anions from pairing. So fast a quench leaves more disorder than a real glass has, and the composition may really crystallise or unmix. VASP then calculated the cells in r²SCAN+rVV10 at one k-point, without spin. A cell counts as relaxed if no force is over 0.15 eV/Å. A learned potential proposes how the ions follow a strain or a field, and directions in which it slides are pinned. That can leave one cell's modulus a fifth too high. The moduli are Voigt's averages, an upper bound. Neighbours are counted within 1.32 times the cation's usual distance to its three nearest anions, and their means are over the cations. The mean bond length averages each kind of bond's median. The formation energy is from the elements' crystals and molecules, whose runs had their own cutoff and k-meshes, with no correction. The electrons' responses are plain r²SCAN's. The spectrum is of independent electrons on a finer mesh, with the empty bands raised by HSE06's shift. Tauc's line is fitted where α is 30,000 to 200,000 per cm, and no gap is given where it ends well below the cells' lowest transitions. The index is at 633 nm, from ε∞ in a finite field, with that spectrum's dispersion.", "check_against_measurements": {"summary": "Against measurements on dense films and bulk glasses of oxides and oxynitrides, this method's mean error, and its root-mean-square error in a change, were: density 1% low and 5% (45 cases); Young's modulus 18% low and 21% (29 cases); index 1% high and 3% (34 cases); dielectric constant κ 3% low and 37% (76 cases); Tauc gap 13% low and 23% (31 cases, and 1 with no value). Over amorphous materials of all sorts, they were 1% high and 2% for 50 bond lengths, and 1% high and 13% for 53 coordination numbers. No formation energy or thermal conductivity was compared.", "properties": {"density": {"bar": "met", "least_change_taken_as_resolved": "12%"}, "Young's modulus": {"bar": "missed, with an error in a change of 21% (23% among films), against a bar of 11% and 64% for predicting no change", "least_change_taken_as_resolved": "26%"}, "refractive index": {"bar": "missed, with an error in a change of 4.1% among films, against a bar of 3.5% and 19% for predicting no change", "least_change_taken_as_resolved": "7%"}, "dielectric constant κ": {"bar": "missed, with an error in a change of 37% (45% among films), against a bar of 15% and 90% for predicting no change", "least_change_taken_as_resolved": "57%"}, "Tauc gap": {"bar": "missed, with an error in a change of 23%, against a bar of 9% and 39% for predicting no change", "least_change_taken_as_resolved": "26%"}, "mean bond length": {"bar": "missed, with an error in a change of 2.7% among films, against a bar of 2% and 22% for predicting no change", "least_change_taken_as_resolved": "4%"}, "mean coordination number": {"bar": "missed, with an error in a change of 13% (15% among films), against a bar of 10% and 69% for predicting no change", "least_change_taken_as_resolved": "17%"}}}, "known_limit": "In the comparison with measurements, five of nine films with much La or Zr had a calculated κ of 1.6 to 1.8 times the measured one, though two of LaLuO₃ had a third too little. So a rise in κ that comes from adding either may not be real.", "atoms_in_the_cell": {"Nb": 12, "O": 68, "Zr": 19}, "density_g_per_cm3": 5.361, "youngs_modulus_gpa": 124.673, "mean_coordination": 6.355, "mean_bond_length_angstrom": 2.084, "formation_energy_ev_per_atom": -3.349, "bulk_modulus_gpa": 106.558, "shear_modulus_gpa": 47.767, "failures": [], "structure_from_the_learned_potential": {"cubic_cell_side_angstrom": 10.764, "positions_angstrom": {"Nb": [[4.564, 6.164, 5.14], [2.795, 3.674, 7.035], [10.591, 4.384, 3.647], [9.982, 0.241, 10.251], [7.93, 6.232, 7.755], [3.079, 4.682, 0.549], [4.131, 9.312, 6.774], [10.299, 4.051, 0.018], [9.243, 9.365, 6.261], [7.536, 1.432, 8.099], [6.935, 9.4, 9.407], [3.024, 2.203, 3.716]], "O": [[1.393, 2.125, 6.921], [5.129, 6.703, 10.624], [10.008, 1.014, 6.148], [9.553, 2.042, 0.354], [10.743, 9.478, 7.341], [9.819, 6.598, 8.569], [5.298, 8.743, 8.528], [8.778, 4.603, 7.169], [2.876, 9.066, 0.623], [0.031, 3.599, 9.115], [3.649, 3.531, 2.344], [7.466, 0.57, 2.727], [5.542, 4.513, 4.573], [3.486, 2.955, 5.399], [1.593, 3.667, 0.503], [0.899, 7.099, 6.617], [1.52, 8.728, 2.922], [7.133, 3.505, 1.275], [0.247, 5.876, 0.138], [0.77, 0.244, 9.236], [7.665, 6.753, 1.147], [0.321, 6.202, 3.51], [1.405, 3.456, 3.718], [0.038, 10.458, 1.04], [6.243, 9.199, 0.325], [7.331, 2.844, 3.878], [4.727, 7.471, 6.562], [1.979, 0.837, 4.574], [5.629, 5.411, 1.912], [2.379, 0.94, 2.137], [3.978, 5.177, 7.088], [7.542, 2.302, 6.437], [2.753, 6.207, 1.58], [6.779, 2.741, 9.318], [3.49, 2.786, 8.467], [2.8, 6.323, 4.743], [2.798, 5.619, 9.543], [8.652, 4.976, 10.297], [9.123, 9.262, 10.024], [0.842, 8.118, 10.012], [8.266, 7.898, 6.855], [7.548, 7.534, 9.325], [4.726, 3.89, 10.618], [1.166, 4.623, 7.197], [7.278, 8.445, 3.11], [4.893, 9.393, 2.524], [5.28, 10.152, 5.613], [9.705, 3.391, 5.126], [10.117, 1.285, 3.172], [9.355, 1.675, 8.543], [10.073, 7.805, 1.609], [6.32, 5.489, 8.667], [7.811, 0.418, 10.169], [0.219, 9.834, 4.867], [8.56, 5.365, 3.919], [9.644, 7.943, 4.785], [8.029, 10.338, 5.019], [5.184, 7.155, 3.759], [3.536, 0.444, 10.218], [2.834, 7.97, 8.381], [9.947, 4.009, 2.015], [2.63, 9.086, 5.662], [5.838, 0.471, 8.586], [2.964, 10.568, 7.685], [4.726, 1.347, 3.385], [5.507, 1.382, 0.824], [6.83, 5.951, 6.19], [7.979, 10.267, 7.705]], "Zr": [[1.217, 0.127, 6.407], [2.282, 9.659, 9.512], [1.398, 7.643, 1.221], [10.332, 2.95, 7.192], [6.291, 10.096, 3.819], [4.86, 1.941, 9.657], [0.78, 10.687, 3.013], [1.125, 7.744, 4.809], [1.095, 6.543, 8.445], [8.738, 1.434, 4.503], [6.593, 5.07, 10.751], [7.603, 4.286, 5.366], [9.328, 7.243, 10.506], [4.002, 0.035, 1.388], [5.687, 3.59, 2.764], [8.877, 7.185, 3.128], [7.601, 1.598, 1.028], [5.791, 7.55, 1.757], [4.497, 6.645, 8.669]]}}, "structure_relaxed_by_dft": {"cubic_cell_side_angstrom": 10.683, "positions_angstrom": {"Nb": [[4.695, 5.914, 5.142], [2.864, 3.463, 6.88], [10.474, 4.183, 3.38], [9.78, 0.166, 10.091], [7.823, 6.298, 7.641], [3.075, 4.637, 0.607], [4.013, 9.179, 6.774], [10.285, 3.932, 10.301], [9.098, 9.153, 5.987], [7.671, 1.694, 8.14], [6.846, 9.465, 9.444], [2.943, 2.032, 3.636]], "O": [[1.414, 2.074, 7.303], [5.104, 6.672, 10.573], [9.98, 1.195, 6.321], [10.074, 2.046, 0.237], [10.653, 9.26, 6.931], [9.623, 6.788, 8.452], [5.252, 8.739, 8.456], [8.763, 4.774, 6.922], [2.776, 8.96, 0.747], [0.438, 4.397, 8.653], [3.577, 3.384, 2.329], [7.598, 0.425, 2.832], [5.501, 4.221, 4.466], [3.544, 2.571, 5.394], [1.57, 3.662, 0.344], [1.039, 6.722, 6.737], [1.308, 8.635, 3.129], [7.16, 3.397, 1.084], [0.196, 5.86, 0.086], [0.576, 0.072, 8.9], [7.594, 6.656, 1.169], [0.356, 5.973, 3.407], [1.385, 3.277, 3.487], [0.108, 10.334, 0.926], [5.989, 9.374, 0.377], [7.441, 2.725, 3.594], [4.582, 7.34, 6.531], [1.674, 0.789, 4.592], [5.572, 5.221, 1.863], [2.384, 0.776, 2.189], [3.953, 5.024, 7.066], [7.539, 2.332, 6.342], [2.729, 6.151, 1.642], [6.65, 2.949, 9.066], [3.577, 2.71, 8.447], [2.896, 6.077, 4.67], [2.794, 5.611, 9.544], [8.617, 4.928, 10.037], [8.76, 9.212, 10.397], [0.705, 8.128, 10.039], [7.822, 8.005, 6.758], [7.414, 7.566, 9.269], [4.7, 3.898, 10.539], [1.293, 4.24, 6.151], [7.249, 8.352, 3.251], [4.846, 9.172, 2.638], [5.064, 10.05, 5.593], [9.61, 3.339, 4.95], [9.982, 1.596, 2.955], [9.325, 2.536, 8.66], [9.953, 7.754, 1.661], [6.275, 5.527, 8.532], [7.947, 0.875, 10.522], [9.936, 10.149, 4.39], [8.483, 5.254, 3.749], [9.728, 7.679, 4.896], [7.658, 10.388, 5.435], [5.231, 6.893, 3.734], [3.574, 0.364, 10.171], [2.776, 7.969, 8.46], [9.743, 3.964, 1.701], [2.42, 8.964, 5.696], [6.056, 0.513, 8.626], [2.929, 10.499, 7.69], [4.7, 1.139, 3.391], [5.275, 1.588, 0.996], [6.675, 5.862, 6.009], [8.435, 10.515, 8.29]], "Zr": [[1.178, 0.211, 6.554], [2.208, 9.635, 9.551], [1.333, 7.582, 1.346], [10.403, 3.226, 6.931], [6.228, 10.062, 3.864], [4.884, 1.924, 9.676], [0.609, 10.574, 2.919], [1.326, 7.309, 4.931], [1.027, 6.52, 8.667], [8.769, 1.289, 4.619], [6.576, 4.995, 10.613], [7.524, 4.201, 5.198], [9.175, 7.191, 10.47], [4.116, 10.624, 1.425], [5.659, 3.282, 2.501], [8.805, 7.111, 3.138], [8.407, 1.922, 1.591], [5.707, 7.389, 1.796], [4.422, 6.601, 8.619]]}}, "run_times": ["melt and quench on the learned potential PET-MAD-S 1.6 (99 atoms): 7,568 s on 4 vCPUs (AMD EPYC).", "r²SCAN+rVV10 relaxation in VASP, 6 runs (99 to 102 atoms): 225 to 1,667 s each on 16 vCPUs (AMD EPYC, Intel Xeon).", "r²SCAN response to a field in VASP, 4 runs (99 to 102 atoms): 1,734 to 5,115 s each on 16 vCPUs (AMD EPYC, Intel Xeon).", "r²SCAN+rVV10 force constants in VASP, 4 runs (99 to 102 atoms): 454 to 803 s each on 16 vCPUs (AMD EPYC).", "r²SCAN+rVV10 elastic constants in VASP, 6 runs (99 to 102 atoms): 797 to 1,280 s each on 16 vCPUs (AMD EPYC, Intel Xeon).", "HSE06 levels in VASP, 4 runs (99 to 102 atoms): 260 to 459 s each on 16 vCPUs (AMD EPYC, Intel Xeon).", "r²SCAN optical spectrum in VASP, 4 runs (99 to 102 atoms): 597 to 1,037 s each on 16 vCPUs (AMD EPYC, Intel Xeon).", "melt and quench on the learned potential PET-MAD-S 1.6 (with VASP's single points, to correct its pressure), 5 runs (99 to 102 atoms): 5,696 to 11,349 s each on 4 vCPUs (AMD EPYC).", "r²SCAN response to a field in VASP (again, by damped steps, as the Born charges had missed their sum rule) (102 atoms): 5,321 s on 16 vCPUs (AMD EPYC)."]}